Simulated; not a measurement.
{"formula": "AsI3", "space_group": "R-3", "property": "the gap in a hybrid whose share of exact exchange follows the crystal's screening", "method": {"name": "a dielectric-dependent hybrid, starting from the crystal as relaxed in r²SCAN+rVV10", "program": "dft", "run_in": "DD-r²SCANH with spin–orbit coupling", "in_general": "DD-r²SCANH is r²SCAN with a share 1/ε∞ of exact exchange at every range. Elements beyond Ni bring spin–orbit coupling, except beside some lanthanides. Zero-point motion, narrowing wide gaps by up to 1 eV, is omitted. Allowing for both, over 39 solids (Riemelmoser et al., 2026, Nat. Commun. 17, 8323) its mean error was 0.1 eV for gaps under 4.5 eV and 0.4 above. HSE06 rivals it only below 2 eV. The DFT code gives the permittivity and the levels, and our own scripts find the band edges among them.", "caveats": ["This hybrid has no fitted number, but its authors chose r²SCAN as its base by agreement with measured band gaps, and this crystal may have been among those compared."]}, "structure": {"cell": {"a": 7.156, "c": 20.419}, "sites": [["As", "6c", 0, 0, 0.1824], ["I", "18f", 0.0055, 0.3251, 0.7495]], "relaxed_in": "r²SCAN+rVV10", "starting_structure": "a measured one from the Crystallography Open Database"}, "values": {"band_gap_by_DD-r²SCANH_in_eV": 2.69, "excess_of_the_least_direct_gap_over_the_band_gap_by_DD-r²SCANH_in_eV": 0.17, "electronic_permittivity_by_r²SCAN": 7.01}, "notes_on_the_results": {"notes": ["The DFT code calculated the crystal as relaxed in r²SCAN+rVV10, with no atom moved, in the dielectric-dependent hybrid DD-r²SCANH, which here is r²SCAN with 14.3% exact exchange at every range.", "That share is the inverse of the electronic permittivity, which by perturbation theory in r²SCAN is 7.01, the mean of the principal values 5.78, 7.62 and 7.62.", "Band gap in DD-r²SCANH, with spin–orbit coupling: 2.69 eV, indirect, from a point near k = (0.21, −0.11, 0.72) to Γ. At their nearest, the two edges' k-points lie 0.29 Å⁻¹ apart. The least direct gap is 2.87 eV, at a point near k = (0.26, −0.11, 0.33). Without the coupling the band gap is 3.06 eV. The change that the coupling makes was found on a coarser k-mesh. Here k is in the reciprocal axes of the conventional cell."]}, "run_times": {"this_calculation": ["r²SCAN DFPT permittivity and Born charges with their ground state (8 atoms, 4×4×4 k-mesh, 6×6×6 k-mesh for the field's response in a reduced basis): 3.7 min on 16 vCPUs (AMD EPYC).", "r²SCAN-based global hybrid single point with band energies, 2 runs (8 atoms): 81 s (3×3×3 k-mesh, bands at 6 k-points) and 2.5 min (50 k-points, bands at 5 k-points) on 16 vCPUs.", "r²SCAN+SOC single point with band energies (8 atoms, 25 k-points, with a search for the band edges over many further k-points): 2.5 min on 16 vCPUs (AMD EPYC).", "r²SCAN-based global hybrid+SOC single point with band energies (8 atoms, 3×3×3 k-mesh, bands at 4 k-points): 3.5 min on 32 vCPUs (AMD EPYC).", "Together these used 4.5 vCPU-hours."]}}